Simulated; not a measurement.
{"formula": "Tb4GaSbS9", "space_group": "Aea2", "property": "formation and cohesive energy", "units": {"formation energy": "eV per atom"}, "notes": ["The measured volume is a single paper's, mostly at room temperature, and other papers' can differ from it by 1 or 2%.", "These energies are for 0 K, without zero-point motion, and without spin–orbit coupling unless their method names it.", "The starting structure is a measured one from the Crystallography Open Database, with 60 atoms in the primitive cell.", "Our PAW files hold the 4f electrons of Tb in the core, as those of a trivalent ion, so its 4f moments and levels are left out unless a method treats that shell by name.", "A method without structure_from relaxed the crystal itself. Its time sums all of its runs on this crystal, with any search of magnetic orders. A method with structure_from starts from that ground state, whose runs its time leaves out, and so does one with relaxed_again_from, which then relaxes the crystal by its own method. Runs on elements and free atoms, which many crystals share, are mostly left out too. Machines differ, so like runs' times can differ severalfold. K-points are counted before symmetry."], "calculated": {"the local density approximation": [{"method": "LDA", "program": "our DFT code", "notes": ["Its PAW files were made for PBE, and in tests two programs' LDA formation energies typically differed by 0.01 eV per atom, and by 0.02 in oxides."], "values": {"formation energy": -1.65}, "volume_above_measured_percent": -6.0, "vCPU_hours": 3.7, "longest_run": "Our DFT code, LDA single point with band energies (60 atoms, 8 k-points, bands at 31 k-points): 5.0 min on 16 vCPUs (Intel Xeon)"}], "GGAs": [{"method": "BLYP", "program": "our DFT code", "values": {"formation energy": -1.575}, "volume_above_measured_percent": 10.0, "vCPU_hours": 2.7, "longest_run": "Our DFT code, BLYP relaxation (60 atoms, 8 k-points, 13 steps): 3.8 min on 16 vCPUs (AMD EPYC)"}, {"method": "PBE", "program": "VASP 6.6.1", "values": {"formation energy": -1.556}, "volume_above_measured_percent": 2.3}, {"method": "PBE", "program": "our DFT code", "values": {"formation energy": -1.56}, "volume_above_measured_percent": 2.4, "vCPU_hours": 3.8, "longest_run": "Our DFT code, PBE relaxation (60 atoms, 8 k-points, 10 steps): 4.4 min on 16 vCPUs (Intel Xeon)"}, {"method": "PBEsol", "program": "our DFT code", "values": {"formation energy": -1.613}, "volume_above_measured_percent": -3.1, "vCPU_hours": 2.7, "longest_run": "Our DFT code, PBEsol single point with band energies (60 atoms, 8 k-points, bands at 47 k-points): 4.1 min on 16 vCPUs (AMD EPYC)"}, {"method": "PBEsol", "program": "VASP 6.6.1", "values": {"formation energy": -1.611}, "volume_above_measured_percent": -3.2}, {"method": "revPBE", "program": "our DFT code", "values": {"formation energy": -1.488}, "volume_above_measured_percent": 5.4, "vCPU_hours": 3.2, "longest_run": "Our DFT code, revPBE relaxation (60 atoms, 8 k-points, 9 steps): 3.4 min on 16 vCPUs (AMD EPYC)"}, {"method": "RPBE", "program": "our DFT code", "values": {"formation energy": -1.478}, "volume_above_measured_percent": 6.6, "vCPU_hours": 3.1, "longest_run": "Our DFT code, RPBE relaxation (60 atoms, 8 k-points, 8 steps): 3.3 min on 16 vCPUs (AMD EPYC)"}], "GGAs with dispersion forces": [{"method": "BEEF-vdW", "program": "VASP 6.6.1", "values": {"formation energy": -1.593}, "volume_above_measured_percent": 3.4}, {"method": "optB86b-vdW", "program": "VASP 6.6.1", "values": {"formation energy": -1.671}, "volume_above_measured_percent": -1.0}, {"method": "optB88-vdW", "program": "VASP 6.6.1", "values": {"formation energy": -1.7}, "volume_above_measured_percent": 1.0}, {"method": "PBE+D3", "program": "our DFT code", "values": {"formation energy": -1.657}, "volume_above_measured_percent": -2.3, "vCPU_hours": 2.9, "longest_run": "Our DFT code, PBE+D3 single point with band energies (60 atoms, 8 k-points, bands at 47 k-points): 5.2 min on 16 vCPUs (AMD EPYC)"}, {"method": "rev-vdW-DF2", "program": "VASP 6.6.1", "values": {"formation energy": -1.665}, "volume_above_measured_percent": -0.8}, {"method": "revPBE+D3", "program": "our DFT code", "values": {"formation energy": -1.704}, "volume_above_measured_percent": -3.9, "vCPU_hours": 3.6, "longest_run": "Our DFT code, revPBE+D3 single point with band energies (60 atoms, 8 k-points, bands at 36 k-points): 5.2 min on 16 vCPUs (Intel Xeon)"}, {"method": "rVV10", "program": "VASP 6.6.1", "values": {"formation energy": -1.636}, "volume_above_measured_percent": 3.2}, {"method": "vdW-DF-cx", "program": "VASP 6.6.1", "values": {"formation energy": -1.668}, "volume_above_measured_percent": -2.6}, {"method": "vdW-DF2", "program": "VASP 6.6.1", "values": {"formation energy": -1.682}, "volume_above_measured_percent": 10.3}, {"method": "vdW-DF3-opt2", "program": "VASP 6.6.1", "values": {"formation energy": -1.671}, "volume_above_measured_percent": -1.4}], "meta-GGAs": [{"method": "LAK", "program": "VASP 6.6.1", "values": {"formation energy": -1.787}, "volume_above_measured_percent": 5.1}, {"method": "MS2", "program": "VASP 6.6.1", "values": {"formation energy": -1.677}, "volume_above_measured_percent": -0.7}, {"method": "r²SCAN", "program": "our DFT code", "values": {}, "volume_above_measured_percent": 1.1}, {"method": "r²SCAN", "program": "VASP 6.6.1", "values": {}, "volume_above_measured_percent": 1.1}, {"method": "r²SCAN+D3", "program": "our DFT code", "values": {}, "volume_above_measured_percent": -0.9, "vCPU_hours": 1.6, "longest_run": "Our DFT code, r²SCAN+D3 single point with band energies (60 atoms, 8 k-points, bands at 47 k-points): 2.0 min on 16 vCPUs (AMD EPYC)"}, {"method": "r²SCAN+D4", "program": "our DFT code", "values": {}, "volume_above_measured_percent": -0.3, "vCPU_hours": 2.1, "longest_run": "Our DFT code, r²SCAN+D4 single point with band energies (60 atoms, 8 k-points, bands at 35 k-points): 1.7 min on 16 vCPUs (AMD EPYC)"}, {"method": "r²SCAN+rVV10", "program": "our DFT code", "values": {}, "volume_above_measured_percent": -0.6}, {"method": "SCAN", "program": "VASP 6.6.1", "values": {"formation energy": -1.779}, "volume_above_measured_percent": 0.0}, {"method": "r²SCAN+rVV10, corrected for spin–orbit coupling", "program": "our DFT code", "structure_from": "r²SCAN+rVV10", "spin_orbit_shift_from": {}, "values": {}}, {"method": "r²SCAN, corrected for spin–orbit coupling", "program": "our DFT code", "structure_from": "r²SCAN", "spin_orbit_shift_from": {}, "values": {}}], "hybrid functionals": [{"method": "HSE06", "program": "our DFT code", "values": {"formation energy": -1.735}, "volume_above_measured_percent": 0.8}, {"method": "HSE06+D3", "program": "our DFT code", "values": {"formation energy": -1.846}, "volume_above_measured_percent": -4.6, "vCPU_hours": 30, "longest_run": "Our DFT code, HSE06+D3 relaxation (60 atoms, 4 k-points, 8 steps): 48 min on 32 vCPUs (Intel Xeon)"}, {"method": "HSEsol", "program": "our DFT code", "values": {"formation energy": -1.783}, "volume_above_measured_percent": -2.7, "vCPU_hours": 27, "longest_run": "Our DFT code, HSEsol relaxation (60 atoms, 4 k-points, 8 steps): 39 min on 32 vCPUs (AMD EPYC)"}, {"method": "PBE0", "program": "our DFT code", "values": {}, "volume_above_measured_percent": 0.7, "vCPU_hours": 37, "longest_run": "Our DFT code, PBE0 relaxation (60 atoms, 4 k-points, 5 steps): 48 min on 32 vCPUs (Intel Xeon)"}, {"method": "r²SCAN0", "program": "our DFT code", "values": {"formation energy": -1.893}, "volume_above_measured_percent": 0.4, "vCPU_hours": 25, "longest_run": "Our DFT code, r²SCAN0 relaxation (60 atoms, 4 k-points, 6 steps): 34 min on 32 vCPUs (Intel Xeon)"}, {"method": "r²SCANh", "program": "our DFT code", "values": {"formation energy": -1.844}, "volume_above_measured_percent": 0.8, "vCPU_hours": 22, "longest_run": "Our DFT code, r²SCANh relaxation (60 atoms, 4 k-points, 6 steps): 22 min on 32 vCPUs (AMD EPYC)"}, {"method": "HSE06, corrected for spin–orbit coupling", "program": "our DFT code", "structure_from": "HSE06", "spin_orbit_shift_from": {"formation energy": "r²SCAN+SOC in VASP"}, "values": {"formation energy": -1.729}}]}, "without_a_value": [{"methods": ["B3LYP in our DFT code"], "why": "It ran, and gave no value of this that we count. Its report says: Elemental Sb couldn't be calculated in B3LYP, so there is no formation energy."}, {"methods": ["HSE06 in VASP"], "why": "Our set-up doesn't run it."}, {"methods": ["AM05 in VASP"], "why": "It ran, and gave no value of this that we count. Its report says: Elemental S couldn't be calculated in AM05, so there is no formation energy."}, {"methods": ["r²SCAN in ABINIT"], "why": "Our set-up doesn't run it."}, {"methods": ["r²SCAN-L in VASP"], "why": "Our set-up doesn't run it."}, {"methods": ["OFR2 in VASP"], "why": "Our set-up doesn't run it."}], "notes_on_the_results": {"notes_on_several_methods": [{"methods": ["r²SCAN", "r²SCAN+D3", "r²SCAN+D4", "r²SCAN+rVV10", "r²SCAN+rVV10, corrected for spin–orbit coupling", "r²SCAN, corrected for spin–orbit coupling"]}]}}